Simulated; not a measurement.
{"material": "amorphous BeO on GaAs", "family": "amorphous insulators on silicon, germanium and other cubic channels", "design": {"channel": "GaAs", "host": "Be", "guest": null, "share": 0.5, "nitrogen": 0}, "what": "one periodic stack of amorphous BeO and GaAs(001), with two interfaces", "formula": "Be96Ga48As40O108", "method": "A stack is periodic, with two abrupt interfaces on GaAs(001), and has no native oxide, interlayer, hydrogen or fixed charge. Both of the channel's faces end in Ga. The insulator has just enough extra anions to take the electrons of the faces' cut bonds. The insulator was melted and quenched between the faces by the learned potential PET-MAD, with every mass set to 25 u, under restraints that keep the channel whole, its back bonds free of anions, the anions apart and the film unpolarised. Then r²SCAN relaxed it for up to about eight steps at one k-point, with the channel's inner planes held, and lined up the two sides by the potentials at their atoms. The insulator's edges are medians over 6 cells of the glass alone, which PET-MAD quenched and r²SCAN relaxed. They are from PBE0 with 1/ε∞ of exact exchange, in one snapshot of PET-MAD's zero-point and 300 K vibrations. The channel's edges are HSE06's at r²SCAN's lattice, with the valence edge raised as spin–orbit coupling raises r²SCAN's. The code is our DFT code, but for the channel's lattice and spin–orbit shift and the glass's ε∞, which are VASP's.", "check_against_measurements": {"summary": "This method failed its check, against internal photoemission from one group on 12 channels and photoemission from seven groups on silicon. Between channels, a change in the insulator's conduction edge over the channel's valence edge was 0.68 eV off (root mean square), where 0.5 was allowed and predicting no change gives 0.70. A change of insulator was 0.69 eV off for electrons, against 0.64, and 0.87 for holes, against 0.92. Without silica, both were about twice as far off as predicting no change. Against internal photoemission, the conduction edges of insulators other than silica lay 0.5 eV too low on silicon, on average, and 0.5 eV too high on germanium. Barriers for holes were 0.7 eV too high on average, and Al₂O₃'s and HfO₂'s on silicon 0.9 to 2.3 eV too high. Nine of the alloy channels weren't compared, SiGe among them. The channel's gap, which the barrier for electrons subtracts, is unchecked, as are the density, the permittivity and the bonds.", "properties": {}}, "caveats": ["The potential feels no long-range field, and it sets where the ions near the interface end up, and so the interface's dipole. Melting eight pairs again in r²SCAN moved their mean barriers by up to 0.7 eV, and the standard errors leave that out.", "A stack has a gap if r²SCAN gives it over 0.3 eV at its one k-point. The others are averaged in, and the mean is unsound if they are the majority.", "By our own rule, a cell is partly crystallised if its cations' strongest Bragg peak is over half a perfect crystal's. Glassy ones have 0.15 to 0.4 of it, and some lie between.", "The hybrid's gaps of these glasses can miss those of real films by about 2 eV either way. Silica's is 9.9 eV against a measured 8.9 (Afanas'ev and Stesmans, 2000)."], "this_stack": {"electron_barrier_ev": 3.544, "hole_barrier_ev": 3.56, "r2scan_gap_at_one_k_point_ev": 1.794}, "mean_of_all_stacks": {"electron_barrier_ev": 3.435, "hole_barrier_ev": 3.668, "percent_with_a_gap": 100.0}, "partly_crystallised": false, "strongest_bragg_peak_of_the_cations": 0.111, "mean_atom_of_the_channel_faces": {"bonds_to_insulator_anions": 2.0, "bonds_to_insulator_cations": 0.188, "bonds_along_the_face": 0.0, "share_with_under_four_bonds": 0.0}, "largest_force_left_ev_angstrom": 0.046, "quench_ps": 14.7, "structure_from_learned_potential": {"lattice_angstrom": [[11.336, 0.0, 0.0], [0.0, 11.336, 0.0], [0.0, 0.0, 31.243]], "sites_fractional": [["Ga", 0.978, 0.0035, 0.4446], ["Ga", 0.2835, 0.276, 0.4558], ["Ga", 0.0182, 0.5426, 0.4625], ["Ga", 0.2309, 0.7324, 0.454], ["Ga", 0.5242, 0.0452, 0.4583], ["Ga", 0.7462, 0.2432, 0.4599], ["Ga", 0.4721, 0.4988, 0.4548], ["Ga", 0.7719, 0.7789, 0.4592], ["As", 0.1231, 0.3825, 0.4163], ["As", 0.3846, 0.1371, 0.4079], ["As", 0.1282, 0.8825, 0.4097], ["As", 0.3647, 0.6255, 0.4051], ["As", 0.6312, 0.3879, 0.4149], ["As", 0.8618, 0.1368, 0.4041], ["As", 0.6223, 0.8826, 0.4152], ["As", 0.8812, 0.6388, 0.4109], ["Ga", 0.0038, 0.2574, 0.3646], ["Ga", 0.2569, 0.0052, 0.364], ["Ga", 0.0042, 0.756, 0.3631], ["Ga", 0.243, 0.4956, 0.363], ["Ga", 0.511, 0.2607, 0.3642], ["Ga", 0.7445, 0.9975, 0.363], ["Ga", 0.5001, 0.7533, 0.3647], ["Ga", 0.7552, 0.5055, 0.3658], ["As", 0.125, 0.125, 0.3175], ["As", 0.375, 0.375, 0.3175], ["As", 0.125, 0.625, 0.3175], ["As", 0.375, 0.875, 0.3175], ["As", 0.625, 0.125, 0.3175], ["As", 0.875, 0.375, 0.3175], ["As", 0.625, 0.625, 0.3175], ["As", 0.875, 0.875, 0.3175], ["Ga", 0.0, 0.0, 0.2721], ["Ga", 0.25, 0.25, 0.2721], ["Ga", 0.0, 0.5, 0.2721], ["Ga", 0.25, 0.75, 0.2721], ["Ga", 0.5, 0.0, 0.2721], ["Ga", 0.75, 0.25, 0.2721], ["Ga", 0.5, 0.5, 0.2721], ["Ga", 0.75, 0.75, 0.2721], ["As", 0.125, 0.375, 0.2268], ["As", 0.375, 0.125, 0.2268], ["As", 0.125, 0.875, 0.2268], ["As", 0.375, 0.625, 0.2268], ["As", 0.625, 0.375, 0.2268], ["As", 0.875, 0.125, 0.2268], ["As", 0.625, 0.875, 0.2268], ["As", 0.875, 0.625, 0.2268], ["Ga", 0.0, 0.25, 0.1814], ["Ga", 0.25, 0.0, 0.1814], ["Ga", 0.0, 0.75, 0.1814], ["Ga", 0.25, 0.5, 0.1814], ["Ga", 0.5, 0.25, 0.1814], ["Ga", 0.75, 0.0, 0.1814], ["Ga", 0.5, 0.75, 0.1814], ["Ga", 0.75, 0.5, 0.1814], ["As", 0.125, 0.125, 0.1361], ["As", 0.375, 0.375, 0.1361], ["As", 0.125, 0.625, 0.1361], ["As", 0.375, 0.875, 0.1361], ["As", 0.625, 0.125, 0.1361], ["As", 0.875, 0.375, 0.1361], ["As", 0.625, 0.625, 0.1361], ["As", 0.875, 0.875, 0.1361], ["Ga", 0.0028, 0.002, 0.0911], ["Ga", 0.2472, 0.253, 0.0913], ["Ga", 0.0016, 0.5032, 0.09], ["Ga", 0.2501, 0.7474, 0.0908], ["Ga", 0.5069, 0.997, 0.0925], ["Ga", 0.7537, 0.2441, 0.0913], ["Ga", 0.5041, 0.495, 0.0914], ["Ga", 0.7533, 0.7497, 0.0911], ["As", 0.1337, 0.3858, 0.0451], ["As", 0.3747, 0.1179, 0.0511], ["As", 0.1293, 0.8801, 0.0461], ["As", 0.3801, 0.6201, 0.0472], ["As", 0.6283, 0.3645, 0.046], ["As", 0.8861, 0.131, 0.0446], ["As", 0.6459, 0.8895, 0.0457], ["As", 0.8776, 0.6312, 0.0441], ["Ga", 0.9982, 0.2736, 0.0009], ["Ga", 0.2785, 0.9807, 0.003], ["Ga", 0.9936, 0.7757, 0.0005], ["Ga", 0.2771, 0.4857, 0.997], ["Ga", 0.481, 0.2488, 0.006], ["Ga", 0.781, 0.0053, 0.9948], ["Ga", 0.5039, 0.7651, 0.0136], ["Ga", 0.7654, 0.4832, 0.0048], ["Be", 0.922, 0.0366, 0.7974], ["O", 0.3274, 0.0443, 0.6491], ["Be", 0.1436, 0.3593, 0.6565], ["Be", 0.2071, 0.6862, 0.9342], ["O", 0.6408, 0.427, 0.6931], ["O", 0.5649, 0.8993, 0.6596], ["O", 0.3598, 0.6034, 0.8568], ["Be", 0.3635, 0.6015, 0.7609], ["Be", 0.9408, 0.4612, 0.8699], ["O", 0.467, 0.2252, 0.5497], ["O", 0.4395, 0.72, 0.6203], ["O", 0.4675, 0.517, 0.7487], ["O", 0.339, 0.1851, 0.7137], ["Be", 0.124, 0.1583, 0.7947], ["Be", 0.7625, 0.9506, 0.5744], ["Be", 0.7311, 0.1278, 0.8399], ["Be", 0.3688, 0.1327, 0.8278], ["O", 0.153, 0.6544, 0.8861], ["Be", 0.7884, 0.3511, 0.6002], ["O", 0.0435, 0.4808, 0.7514], ["Be", 0.7465, 0.3004, 0.7776], ["Be", 0.8734, 0.8471, 0.9249], ["Be", 0.9496, 0.2139, 0.8509], ["Be", 0.2707, 0.5269, 0.8305], ["Be", 0.0181, 0.338, 0.5798], ["Be", 0.4514, 0.8213, 0.6523], ["Be", 0.7673, 0.2979, 0.8883], ["O", 0.6346, 0.3148, 0.901], ["Be", 0.1588, 0.6346, 0.5417], ["Be", 0.1627, 0.515, 0.902], ["Be", 0.2725, 0.0139, 0.6011], ["O", 0.7934, 0.019, 0.8172], ["O", 0.8767, 0.376, 0.6801], ["O", 0.9955, 0.8037, 0.6257], ["Be", 0.5959, 0.6189, 0.936], ["Be", 0.9566, 0.5419, 0.5625], ["Be", 0.4501, 0.5251, 0.8787], ["Be", 0.3546, 0.167, 0.6637], ["O", 0.9126, 0.5308, 0.5084], ["Be", 0.9187, 0.9586, 0.5157], ["Be", 0.9342, 0.6765, 0.6356], ["Be", 0.252, 0.0387, 0.7688], ["Be", 0.0511, 0.9161, 0.6535], ["O", 0.8846, 0.8897, 0.4742], ["O", 0.3927, 0.8697, 0.988], ["Be", 0.4104, 0.7954, 0.9471], ["O", 0.541, 0.8774, 0.7401], ["O", 0.0035, 0.1257, 0.8192], ["O", 0.3334, 0.9136, 0.5693], ["Be", 0.5929, 0.9631, 0.7032], ["Be", 0.2047, 0.1959, 0.7193], ["Be", 0.6103, 0.1721, 0.9242], ["O", 0.6781, 0.2322, 0.8136], ["Be", 0.1532, 0.5654, 0.7478], ["Be", 0.6053, 0.5566, 0.838], ["Be", 0.5803, 0.1341, 0.5346], ["Be", 0.2779, 0.7126, 0.8685], ["Be", 0.0282, 0.6573, 0.9166], ["O", 0.9114, 0.7248, 0.9074], ["O", 0.4945, 0.0686, 0.8113], ["Be", 0.5967, 0.429, 0.646], ["O", 0.3806, 0.2798, 0.6374], ["Be", 0.517, 0.0444, 0.8612], ["O", 0.5493, 0.0914, 0.7282], ["Be", 0.3643, 0.1323, 0.5313], ["Be", 0.972, 0.2027, 0.5137], ["Be", 0.6251, 0.4784, 0.5648], ["O", 0.2999, 0.5976, 0.5655], ["O", 0.0948, 0.5249, 0.5651], ["O", 0.726, 0.7058, 0.5093], ["O", 0.8906, 0.3931, 0.9813], ["Be", 0.33, 0.8305, 0.7943], ["Be", 0.7554, 0.7348, 0.7984], ["Be", 0.4451, 0.9185, 0.5417], ["Be", 0.9233, 0.5072, 0.6821], ["Be", 0.9212, 0.4332, 0.9359], ["O", 0.2139, 0.4225, 0.8594], ["O", 0.2063, 0.7062, 0.6355], ["O", 0.5225, 0.7183, 0.9548], ["Be", 0.3192, 0.3261, 0.8742], ["O", 0.8881, 0.6631, 0.5804], ["O", 0.5307, 0.4446, 0.8289], ["Be", 0.3632, 0.1101, 0.9238], ["O", 0.6974, 0.8285, 0.5877], ["Be", 0.7512, 0.1211, 0.605], ["O", 0.6683, 0.4023, 0.6063], ["Be", 0.1997, 0.2322, 0.5447], ["O", 0.4271, 0.2458, 0.8473], ["O", 0.6856, 0.0771, 0.5642], ["O", 0.138, 0.8833, 0.697], ["O", 0.8891, 0.9156, 0.5593], ["O", 0.4893, 0.4585, 0.5549], ["O", 0.1419, 0.0886, 0.7439], ["Be", 0.6661, 0.8991, 0.6286], ["Be", 0.6864, 0.1242, 0.7274], ["Be", 0.8807, 0.6916, 0.8611], ["Be", 0.4919, 0.4163, 0.78], ["O", 0.8297, 0.1825, 0.8764], ["Be", 0.4387, 0.7443, 0.5041], ["Be", 0.7777, 0.5813, 0.5142], ["O", 0.6773, 0.5267, 0.9576], ["Be", 0.5425, 0.2109, 0.8053], ["O", 0.6299, 0.1515, 0.4845], ["Be", 0.8367, 0.0069, 0.6725], ["Be", 0.7577, 0.6394, 0.6955], ["O", 0.1916, 0.6315, 0.7079], ["Be", 0.6818, 0.4536, 0.914], ["O", 0.1656, 0.9338, 0.622], ["Be", 0.3668, 0.4181, 0.6411], ["Be", 0.488, 0.9951, 0.7655], ["Be", 0.5202, 0.6129, 0.616], ["Be", 0.752, 0.6862, 0.6038], ["O", 0.9676, 0.0067, 0.6779], ["O", 0.0666, 0.2231, 0.9532], ["O", 0.2823, 0.3526, 0.5626], ["Be", 0.3157, 0.6796, 0.6071], ["O", 0.8231, 0.9446, 0.8969], ["O", 0.7153, 0.4665, 0.5259], ["O", 0.1416, 0.7713, 0.5567], ["Be", 0.8405, 0.4045, 0.5248], ["O", 0.2857, 0.2368, 0.9123], ["O", 0.3105, 0.7875, 0.9155], ["Be", 0.816, 0.9197, 0.7477], ["Be", 0.1517, 0.5881, 0.6592], ["O", 0.4789, 0.5009, 0.6429], ["O", 0.2567, 0.064, 0.9538], ["O", 0.8188, 0.416, 0.7833], ["Be", 0.3916, 0.313, 0.9367], ["Be", 0.4006, 0.8366, 0.7318], ["O", 0.7204, 0.1029, 0.9521], ["Be", 0.8017, 0.5265, 0.8111], ["O", 0.2597, 0.182, 0.5013], ["O", 0.8214, 0.2281, 0.6204], ["Be", 0.1059, 0.3608, 0.7474], ["O", 0.4224, 0.403, 0.8995], ["Be", 0.4592, 0.201, 0.7328], ["O", 0.139, 0.2962, 0.7887], ["Be", 0.0437, 0.9822, 0.7215], ["O", 0.7429, 0.0019, 0.7127], ["Be", 0.1326, 0.8011, 0.6069], ["O", 0.5892, 0.5663, 0.8892], ["Be", 0.6346, 0.7468, 0.5499], ["O", 0.8202, 0.4194, 0.9006], ["O", 0.6258, 0.657, 0.7108], ["O", 0.048, 0.3095, 0.6275], ["O", 0.3763, 0.3601, 0.9835], ["O", 0.9841, 0.0707, 0.4997], ["Be", 0.1134, 0.3577, 0.831], ["O", 0.3468, 0.8317, 0.6853], ["O", 0.3158, 0.8044, 0.4972], ["O", 0.8608, 0.2824, 0.5001], ["O", 0.3502, 0.946, 0.7639], ["O", 0.9945, 0.3415, 0.8533], ["Be", 0.7533, 0.3525, 0.7008], ["O", 0.7434, 0.2436, 0.7324], ["O", 0.293, 0.8311, 0.8405], ["O", 0.2484, 0.1037, 0.8122], ["O", 0.2298, 0.4626, 0.6388], ["O", 0.4645, 0.0333, 0.5152], ["O", 0.4564, 0.6135, 0.4972], ["O", 0.0119, 0.5727, 0.6546], ["O", 0.6317, 0.6237, 0.5849], ["O", 0.6945, 0.6128, 0.8086], ["Be", 0.6293, 0.7709, 0.7363], ["O", 0.2448, 0.5492, 0.9448], ["O", 0.391, 0.3791, 0.4823], ["Be", 0.9079, 0.4841, 0.7519], ["Be", 0.5188, 0.342, 0.8669], ["O", 0.0196, 0.5046, 0.9137], ["O", 0.2505, 0.546, 0.7833], ["O", 0.6334, 0.0859, 0.8803], ["O", 0.8949, 0.4074, 0.5742], ["O", 0.8992, 0.5673, 0.8417], ["O", 0.1453, 0.3105, 0.7038], ["Be", 0.2202, 0.4729, 0.5813], ["O", 0.4826, 0.1881, 0.947], ["Be", 0.25, 0.9395, 0.6664], ["O", 0.8792, 0.8781, 0.9744], ["Be", 0.1841, 0.1785, 0.9408], ["O", 0.4019, 0.0136, 0.8874], ["Be", 0.5674, 0.533, 0.7144], ["Be", 0.4127, 0.5574, 0.5397], ["Be", 0.2522, 0.8386, 0.5409], ["Be", 0.3577, 0.2476, 0.5888], ["Be", 0.3275, 0.897, 0.8809], ["O", 0.8528, 0.5692, 0.72], ["O", 0.5234, 0.8117, 0.5319], ["Be", 0.767, 0.0661, 0.9058], ["O", 0.0627, 0.2588, 0.5435], ["O", 0.0879, 0.7147, 0.959], ["O", 0.2773, 0.1359, 0.5749], ["Be", 0.8119, 0.9156, 0.8489], ["O", 0.797, 0.6832, 0.6514], ["O", 0.7494, 0.8028, 0.7568], ["Be", 0.2162, 0.7574, 0.6875], ["O", 0.1411, 0.6287, 0.4873], ["O", 0.9438, 0.9587, 0.7585], ["Be", 0.4198, 0.3535, 0.5346], ["O", 0.4942, 0.2859, 0.7678], ["O", 0.823, 0.7886, 0.8352], ["O", 0.7641, 0.0, 0.6305], ["Be", 0.9348, 0.7993, 0.5801], ["Be", 0.9258, 0.2863, 0.647], ["O", 0.3737, 0.7349, 0.7647]]}, "structure_after_r2scan": {"lattice_angstrom": [[11.336, 0.0, 0.0], [0.0, 11.336, 0.0], [0.0, 0.0, 31.243]], "sites_fractional": [["Ga", 0.9729, 0.9954, 0.4423], ["Ga", 0.2773, 0.2671, 0.4529], ["Ga", 0.011, 0.5326, 0.4602], ["Ga", 0.2241, 0.7225, 0.4515], ["Ga", 0.5165, 0.0367, 0.4554], ["Ga", 0.7385, 0.2339, 0.4577], ["Ga", 0.4669, 0.4899, 0.4528], ["Ga", 0.7661, 0.7698, 0.4566], ["As", 0.1177, 0.3763, 0.4151], ["As", 0.3811, 0.132, 0.4055], ["As", 0.1258, 0.8777, 0.4088], ["As", 0.3619, 0.6201, 0.4033], ["As", 0.6282, 0.3836, 0.414], ["As", 0.8584, 0.1315, 0.4025], ["As", 0.6176, 0.8769, 0.4136], ["As", 0.8776, 0.6332, 0.4091], ["Ga", 0.0008, 0.2535, 0.364], ["Ga", 0.2535, 0.0015, 0.3633], ["Ga", 0.0016, 0.7532, 0.3627], ["Ga", 0.2386, 0.4908, 0.3624], ["Ga", 0.5091, 0.2585, 0.3637], ["Ga", 0.7407, 0.9929, 0.3624], ["Ga", 0.4975, 0.7499, 0.3641], ["Ga", 0.7521, 0.5019, 0.3651], ["As", 0.125, 0.125, 0.3175], ["As", 0.375, 0.375, 0.3175], ["As", 0.125, 0.625, 0.3175], ["As", 0.375, 0.875, 0.3175], ["As", 0.625, 0.125, 0.3175], ["As", 0.875, 0.375, 0.3175], ["As", 0.625, 0.625, 0.3175], ["As", 0.875, 0.875, 0.3175], ["Ga", 0.0, 0.0, 0.2721], ["Ga", 0.25, 0.25, 0.2721], ["Ga", 0.0, 0.5, 0.2721], ["Ga", 0.25, 0.75, 0.2721], ["Ga", 0.5, 0.0, 0.2721], ["Ga", 0.75, 0.25, 0.2721], ["Ga", 0.5, 0.5, 0.2721], ["Ga", 0.75, 0.75, 0.2721], ["As", 0.125, 0.375, 0.2268], ["As", 0.375, 0.125, 0.2268], ["As", 0.125, 0.875, 0.2268], ["As", 0.375, 0.625, 0.2268], ["As", 0.625, 0.375, 0.2268], ["As", 0.875, 0.125, 0.2268], ["As", 0.625, 0.875, 0.2268], ["As", 0.875, 0.625, 0.2268], ["Ga", 0.0, 0.25, 0.1814], ["Ga", 0.25, 0.0, 0.1814], ["Ga", 0.0, 0.75, 0.1814], ["Ga", 0.25, 0.5, 0.1814], ["Ga", 0.5, 0.25, 0.1814], ["Ga", 0.75, 0.0, 0.1814], ["Ga", 0.5, 0.75, 0.1814], ["Ga", 0.75, 0.5, 0.1814], ["As", 0.125, 0.125, 0.1361], ["As", 0.375, 0.375, 0.1361], ["As", 0.125, 0.625, 0.1361], ["As", 0.375, 0.875, 0.1361], ["As", 0.625, 0.125, 0.1361], ["As", 0.875, 0.375, 0.1361], ["As", 0.625, 0.625, 0.1361], ["As", 0.875, 0.875, 0.1361], ["Ga", 0.0026, 0.0007, 0.0903], ["Ga", 0.2477, 0.2513, 0.0909], ["Ga", 0.0012, 0.5025, 0.0894], ["Ga", 0.2506, 0.7458, 0.0901], ["Ga", 0.5075, 0.9957, 0.0918], ["Ga", 0.7535, 0.2431, 0.0904], ["Ga", 0.5037, 0.4942, 0.0907], ["Ga", 0.7538, 0.7485, 0.0902], ["As", 0.1314, 0.3815, 0.044], ["As", 0.3714, 0.1125, 0.0497], ["As", 0.1259, 0.8744, 0.0445], ["As", 0.3767, 0.6152, 0.045], ["As", 0.6241, 0.3599, 0.0443], ["As", 0.8828, 0.1257, 0.0429], ["As", 0.6438, 0.8856, 0.0437], ["As", 0.875, 0.6267, 0.0423], ["Ga", 0.9949, 0.2684, 1.0], ["Ga", 0.2758, 0.973, 0.0014], ["Ga", 0.9906, 0.769, 0.9979], ["Ga", 0.2736, 0.478, 0.9946], ["Ga", 0.4766, 0.2422, 0.0039], ["Ga", 0.7786, 0.9975, 0.9922], ["Ga", 0.5015, 0.7602, 0.0113], ["Ga", 0.7618, 0.4771, 0.0031], ["Be", 0.9117, 0.0214, 0.7938], ["O", 0.3146, 0.0309, 0.6458], ["Be", 0.1327, 0.3446, 0.6532], ["Be", 0.2012, 0.6749, 0.9315], ["O", 0.6289, 0.4117, 0.6894], ["O", 0.5539, 0.885, 0.6563], ["O", 0.353, 0.5901, 0.8533], ["Be", 0.3537, 0.5863, 0.7581], ["Be", 0.9331, 0.4478, 0.8672], ["O", 0.4567, 0.2122, 0.5464], ["O", 0.4287, 0.7054, 0.6172], ["O", 0.4569, 0.5011, 0.7459], ["O", 0.3281, 0.171, 0.7103], ["Be", 0.1139, 0.1436, 0.7916], ["Be", 0.7511, 0.9368, 0.5708], ["Be", 0.7217, 0.1135, 0.8365], ["Be", 0.3576, 0.1102, 0.829], ["O", 0.1472, 0.6423, 0.883], ["Be", 0.7787, 0.3379, 0.5973], ["O", 0.0323, 0.4656, 0.748], ["Be", 0.7346, 0.2844, 0.7743], ["Be", 0.8675, 0.8361, 0.9221], ["Be", 0.9404, 0.2007, 0.8471], ["Be", 0.2629, 0.513, 0.8274], ["Be", 0.0072, 0.3252, 0.5767], ["Be", 0.4405, 0.807, 0.6492], ["Be", 0.7608, 0.2838, 0.8864], ["O", 0.6281, 0.3025, 0.8983], ["Be", 0.1505, 0.6226, 0.5386], ["Be", 0.1555, 0.5032, 0.8996], ["Be", 0.2617, 0.0013, 0.5978], ["O", 0.7833, 0.0035, 0.8135], ["O", 0.8648, 0.3611, 0.6761], ["O", 0.9836, 0.7897, 0.6224], ["Be", 0.5914, 0.6088, 0.9334], ["Be", 0.9469, 0.5299, 0.5593], ["Be", 0.4389, 0.5159, 0.8793], ["Be", 0.3432, 0.153, 0.6606], ["O", 0.9032, 0.5192, 0.5051], ["Be", 0.9114, 0.9472, 0.5128], ["Be", 0.9223, 0.6618, 0.6323], ["Be", 0.2413, 0.0239, 0.7663], ["Be", 0.0396, 0.9025, 0.65], ["O", 0.8798, 0.88, 0.4706], ["O", 0.3898, 0.863, 0.9847], ["Be", 0.4053, 0.7854, 0.9447], ["O", 0.5295, 0.8618, 0.7369], ["O", 0.9925, 0.1123, 0.815], ["O", 0.3256, 0.9026, 0.5664], ["Be", 0.5817, 0.9476, 0.7001], ["Be", 0.1943, 0.1818, 0.7165], ["Be", 0.6028, 0.1594, 0.9222], ["O", 0.6661, 0.2141, 0.8096], ["Be", 0.142, 0.5508, 0.7447], ["Be", 0.5936, 0.5408, 0.8352], ["Be", 0.5699, 0.1224, 0.5318], ["Be", 0.2712, 0.6995, 0.8655], ["Be", 0.0216, 0.647, 0.914], ["O", 0.9053, 0.714, 0.9039], ["O", 0.4854, 0.0499, 0.8085], ["Be", 0.5848, 0.4133, 0.6423], ["O", 0.3698, 0.2653, 0.6339], ["Be", 0.51, 0.03, 0.8581], ["O", 0.5379, 0.0759, 0.7248], ["Be", 0.3536, 0.1194, 0.5278], ["Be", 0.9628, 0.1923, 0.511], ["Be", 0.6155, 0.4652, 0.561], ["O", 0.2903, 0.5837, 0.5626], ["O", 0.0851, 0.5126, 0.5611], ["O", 0.7165, 0.6937, 0.5056], ["O", 0.8863, 0.3864, 0.9796], ["Be", 0.3199, 0.8157, 0.7912], ["Be", 0.7442, 0.7191, 0.7955], ["Be", 0.4366, 0.9077, 0.5385], ["Be", 0.9115, 0.4921, 0.6787], ["Be", 0.9166, 0.421, 0.9339], ["O", 0.2072, 0.4082, 0.8558], ["O", 0.1946, 0.692, 0.6321], ["O", 0.5183, 0.7092, 0.952], ["Be", 0.312, 0.3127, 0.8713], ["O", 0.8765, 0.6498, 0.577], ["O", 0.5273, 0.4257, 0.8248], ["Be", 0.3551, 0.1001, 0.9217], ["O", 0.687, 0.8146, 0.5847], ["Be", 0.7412, 0.1067, 0.6015], ["O", 0.6577, 0.3877, 0.6025], ["Be", 0.1899, 0.2206, 0.5411], ["O", 0.4208, 0.2289, 0.8445], ["O", 0.6747, 0.0627, 0.5609], ["O", 0.1269, 0.8694, 0.6934], ["O", 0.8772, 0.9012, 0.5556], ["O", 0.4806, 0.4457, 0.5506], ["O", 0.1319, 0.0739, 0.7409], ["Be", 0.6554, 0.8853, 0.6256], ["Be", 0.6751, 0.1087, 0.7247], ["Be", 0.8706, 0.6778, 0.8584], ["Be", 0.4828, 0.3996, 0.7771], ["O", 0.8208, 0.1693, 0.8723], ["Be", 0.4301, 0.7345, 0.5011], ["Be", 0.7683, 0.5695, 0.5104], ["O", 0.6744, 0.5173, 0.9545], ["Be", 0.5285, 0.1956, 0.803], ["O", 0.6212, 0.1424, 0.4816], ["Be", 0.8258, 0.9936, 0.6695], ["Be", 0.7463, 0.6242, 0.6925], ["O", 0.1788, 0.6172, 0.7047], ["Be", 0.6771, 0.4394, 0.9124], ["O", 0.1532, 0.9203, 0.6181], ["Be", 0.3552, 0.4036, 0.6378], ["Be", 0.4769, 0.9798, 0.7626], ["Be", 0.5097, 0.5988, 0.6128], ["Be", 0.7401, 0.6709, 0.6008], ["O", 0.9571, 0.9941, 0.6742], ["O", 0.0615, 0.2192, 0.9514], ["O", 0.2732, 0.3402, 0.5589], ["Be", 0.3048, 0.6639, 0.6045], ["O", 0.8143, 0.9308, 0.8934], ["O", 0.7059, 0.4548, 0.5219], ["O", 0.1337, 0.7589, 0.5533], ["Be", 0.8316, 0.3933, 0.5218], ["O", 0.2783, 0.2257, 0.9097], ["O", 0.3058, 0.7763, 0.9125], ["Be", 0.8048, 0.904, 0.7448], ["Be", 0.1394, 0.5741, 0.6561], ["O", 0.4674, 0.4855, 0.6385], ["O", 0.2498, 0.0545, 0.9518], ["O", 0.8064, 0.4011, 0.7801], ["Be", 0.3853, 0.3011, 0.9341], ["Be", 0.3887, 0.8221, 0.7284], ["O", 0.7151, 0.0931, 0.9489], ["Be", 0.7901, 0.5105, 0.8087], ["O", 0.2504, 0.1706, 0.4975], ["O", 0.812, 0.2136, 0.6163], ["Be", 0.0949, 0.3458, 0.7441], ["O", 0.415, 0.3895, 0.896], ["Be", 0.4479, 0.1856, 0.7297], ["O", 0.1302, 0.2813, 0.7851], ["Be", 0.0327, 0.9678, 0.7182], ["O", 0.732, 0.9863, 0.7097], ["Be", 0.1214, 0.7873, 0.6034], ["O", 0.578, 0.5536, 0.8867], ["Be", 0.6249, 0.7345, 0.5464], ["O", 0.8147, 0.4048, 0.8985], ["O", 0.6139, 0.6418, 0.7073], ["O", 0.0374, 0.2945, 0.624], ["O", 0.3732, 0.3527, 0.9803], ["O", 0.9751, 0.0606, 0.4977], ["Be", 0.106, 0.3437, 0.8275], ["O", 0.3355, 0.8177, 0.6819], ["O", 0.3079, 0.795, 0.4946], ["O", 0.8529, 0.272, 0.4975], ["O", 0.3386, 0.9309, 0.7606], ["O", 0.9867, 0.3285, 0.8495], ["Be", 0.7417, 0.3377, 0.6974], ["O", 0.7325, 0.2284, 0.7287], ["O", 0.2844, 0.8179, 0.8375], ["O", 0.2386, 0.0885, 0.8095], ["O", 0.2183, 0.4484, 0.6353], ["O", 0.4542, 0.0218, 0.5115], ["O", 0.4456, 0.6035, 0.4949], ["O", 0.9997, 0.5578, 0.6509], ["O", 0.6206, 0.6102, 0.5813], ["O", 0.6835, 0.5977, 0.806], ["Be", 0.6176, 0.7551, 0.7333], ["O", 0.2408, 0.5383, 0.9415], ["O", 0.3851, 0.3684, 0.4789], ["Be", 0.8962, 0.4695, 0.749], ["Be", 0.5123, 0.3288, 0.8636], ["O", 0.0132, 0.4931, 0.9106], ["O", 0.2395, 0.5326, 0.7804], ["O", 0.6248, 0.072, 0.8777], ["O", 0.8847, 0.3955, 0.5712], ["O", 0.889, 0.5531, 0.8387], ["O", 0.1337, 0.2952, 0.7004], ["Be", 0.2098, 0.4593, 0.578], ["O", 0.4751, 0.1767, 0.9441], ["Be", 0.2381, 0.9257, 0.6628], ["O", 0.8769, 0.8707, 0.9709], ["Be", 0.1777, 0.1697, 0.9395], ["O", 0.3889, 0.0059, 0.8825], ["Be", 0.5569, 0.5174, 0.7118], ["Be", 0.4025, 0.5445, 0.5367], ["Be", 0.2439, 0.8276, 0.5383], ["Be", 0.3469, 0.2339, 0.5853], ["Be", 0.3176, 0.8853, 0.8778], ["O", 0.8411, 0.5531, 0.7165], ["O", 0.5161, 0.8022, 0.5281], ["Be", 0.7584, 0.052, 0.9029], ["O", 0.0542, 0.2498, 0.5399], ["O", 0.0825, 0.7054, 0.9557], ["O", 0.2662, 0.1231, 0.5712], ["Be", 0.8014, 0.9009, 0.8457], ["O", 0.7852, 0.6672, 0.6482], ["O", 0.7382, 0.7867, 0.7535], ["Be", 0.2045, 0.7431, 0.6845], ["O", 0.1345, 0.6179, 0.4842], ["O", 0.9333, 0.9428, 0.755], ["Be", 0.4109, 0.3408, 0.5314], ["O", 0.4818, 0.2696, 0.7647], ["O", 0.8116, 0.7737, 0.8321], ["O", 0.7533, 0.9864, 0.6275], ["Be", 0.9208, 0.7862, 0.5773], ["Be", 0.9157, 0.27, 0.6439], ["O", 0.3626, 0.7201, 0.7613]]}, "definitions": "The barrier for holes is the channel's valence edge less the insulator's, and that for electrons is the insulator's conduction edge less the channel's. By our own rule, the glass's valence edge passes over one filled level for every 20 anions, which in oxides usually puts it 0.2 to 0.7 eV under the highest, and with nitrogen can put it further. Its conduction edge passes over up to as many empty levels that are spread over fewer than ten atoms.", "run_times": ["r²SCAN and HSE06 on the channel's crystal in our DFT code (8 atoms): 46 s on 16 vCPUs (Intel Xeon).", "melt, quench and vibrations of the glass with PET-MAD, 6 runs (152 atoms): 3,662 to 5,825 s each on 4 vCPUs (AMD EPYC).", "r²SCAN relaxation of the glass in our DFT code, 6 runs (152 atoms): 61 to 230 s each on 16 vCPUs (AMD EPYC, Intel Xeon).", "levels of the glass in our DFT code, once with HSE06 and twice with dielectric-dependent PBE0, 6 runs (152 atoms): 126 to 235 s each on 16 vCPUs (AMD EPYC, Intel Xeon).", "melt and quench of the insulator on the channel with PET-MAD, 10 runs (292 atoms): 819 to 1,853 s each on 16 vCPUs (AMD EPYC, Intel Xeon).", "r²SCAN relaxation of the stack in our DFT code, 10 runs (292 atoms): 144 to 380 s each on 16 vCPUs (AMD EPYC)."]}